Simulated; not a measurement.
{"formula": "TaNiZn", "space_group": "Pmma", "property": "electric field gradients and quadrupole couplings", "method": {"name": "r²SCAN", "program": "our DFT code", "known_error": "In our tests on 74 crystals, 83 quadrupole couplings of various elements lay typically 10% from the measured ones, and within 25% four times in five, though small ones can be far off."}, "notes": ["The gradients are for atoms at rest. Vzz is the tensor's principal value of largest size. A coupling is the size of eQVzz/h, for the isotope's tabulated quadrupole moment Q (Stone, IAEA, INDC(NDS)-0833, 2021).", "Spin–orbit coupling is left out, which can move the gradients at and beside Ta. In our tests it moved some heavy elements' by next to nothing, and Bi's in Bi₂Se₃ by over half.", "The gradient at Ni is less sure than the known error says. In our repeats of gradients over 0.3 × 10²¹ V/m² that passed our other checks, our DFT code's and VASP's sizes differed by over a quarter at 17 of 48 sites of Ni and 12 of 44 of Ir, against 4% of all others."], "caution": "Some of these results are doubtful; see the notes after them.", "values": {"sites": {"Ta": {"Vzz_1e21_V_per_m2": -9.29, "asymmetry": 0.75, "isotope": "181Ta", "quadrupole_coupling_size_MHz": 712, "highest_NQR_line_MHz": 143}, "Ni": {"Vzz_1e21_V_per_m2": 2.02, "asymmetry": 0.59, "isotope": "61Ni", "quadrupole_coupling_size_MHz": 7.91, "highest_NQR_line_MHz": 4.18}, "Zn": {"Vzz_1e21_V_per_m2": 5.27, "asymmetry": 0.62, "Vzz_axis": "along b", "isotope": "67Zn", "quadrupole_coupling_size_MHz": 15.5, "highest_NQR_line_MHz": 4.38}}}, "structure": {"cell": {"a": 4.208, "b": 2.705, "c": 7.314}, "sites": [["Ta", "2e", 0.25, 0, 0.2158], ["Ni", "2f", 0.25, 0.5, 0.9095], ["Zn", "2f", 0.25, 0.5, 0.5801]], "relaxed_in": "r²SCAN", "starting_structure": "a calculated one from the Alexandria database"}, "ground_state": {"method": "r²SCAN", "program": "our DFT code", "energy_above_hull_meV_per_atom": 70, "magnetic_order": "none"}, "notes_on_the_results": {"notes": ["At Ta and Ni, a coarser mesh of k-points may change the gradient by up to a quarter, or by 0.04 × 10²¹ V/m² where it is small."]}, "run_times": {"this_property": ["Our DFT code, r²SCAN single point with electric field gradients (6 atoms, 4,576 k-points): 35 s on 16 vCPUs (Intel Xeon).", "Our DFT code, r²SCAN single point with electric field gradients (6 atoms, 2,244 k-points): 47 s on 4 vCPUs (Intel Xeon).", "Together these used 12 vCPU-minutes."]}}